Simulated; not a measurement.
{"what": "The least recoil energy that knocks Hf off a surface, as in sputtering and in the ion step of plasma atomic layer etching", "surface": "bare monoclinic HfO₂(-111), then modified (O replaced by S: 4 in the cell, or 3.1 per nm²)", "kick": "It's given to the Hf atom, along the outward normal.", "series": "Other records change the material, its ending, the modifier, its coverage, the kicked atoms or the angle.", "method": "Born–Oppenheimer molecular dynamics in plane-wave PAW DFT, with r²SCAN in VASP, a cutoff of 400 eV and no dipole correction. It has Γ alone, Gaussian smearing of 0.08 eV, whose free energy it follows, and the PAW files Hf_pv, O and S.", "search": "The kicked atoms are given one common velocity, and the rest start still, at 0 K. Velocity Verlet moves them on VASP's forces, with no thermostat and a time step that keeps each move under about 0.1 Å. As bonds stretch, the electrons are solved again from spin-polarised starts, and a lower state is taken. A trial near the threshold then goes back to about where that state became the lower. The energy that it still gains is added to the outward motion of the kicked atoms and their ligands. A trial ends once the leading atom has turned back, or has come clear, with whatever it carries, by 2.5 Å more than the covalent radii's sum and at least 4 Å, or by 0.8 Å less once it's over the whole slab and pulled by under 0.2 eV/Å. One that does neither in 1.6 ps or 700 steps, or that nears the slab's next image, counts as not leaving. One that is clear counts as leaving if it has energy to spare. That is its kinetic energy along the normal, less the binding that remains and the numerical drift of the total energy, of which a hot molecule, or one with atoms that weren't kicked, is charged only its rise's share. The binding comes from the slab and the fragment calculated apart, each neutral and as it stands. Kicks are tried until one that takes it off and one that doesn't lie within 6%. That assumes that a stronger kick never does less, which can fail where the atom runs into others or can take them with it. Where that seemed likely, a weaker kick was tried too.", "limits": "This is one site and one direction, and counts only the first flight. What leaves is taken to be neutral, and the electrons stay in their lowest state that was found. Their total spin is free to change, which a real flight may be too quick for, and would then cost more. There are no vibrations, which would spread the threshold, and no spin–orbit coupling, which would lower it for a heavy open-shell atom. It isn't the ion energy at which sputtering begins, since an ion passes on only part of its energy, and that has to be turned outwards.", "check_against_measurements": "Three thresholds in r²SCAN were checked against electron-beam damage. A threshold's largest part is the energy to free an atom, which was checked by 24 elements' cohesive energies, without zero-point or spin–orbit terms. In r²SCAN those are a mean of 0.36 eV (6%) off, and the differences between elements 0.51 eV (25%), of which 94% have the right sign. The three thresholds meet the marks that were set beforehand, and those differences miss theirs, of 20%. Neither check has a surface of this sort, so it's unchecked.", "slab": "Hf₃₆O₆₈S₄, over 131 Å². The slab was cut from the bulk crystal, with 3 trilayers, of which the lowest is held. Its back is bare and relaxed. The modified layer is the lowest, in r²SCAN+rVV10 in our DFT code, of those that learned potentials proposed after 6,014 trial structures. A plasma leaves a layer that is less ordered, and often thicker. Its lattice is r²SCAN+rVV10's, from our DFT code. Its free atoms were relaxed in r²SCAN in VASP, to a largest force of 0.04 eV/Å.", "threshold_in_r²SCAN": {"eV": 19.5, "between_eV": [18.96, 19.94], "found": "as the middle of those two kicks, to within 2.5%", "the_Hf_leaves_just_above_it_as": "HfOS"}, "the_kicked_atoms": {"about": "In r²SCAN, before the kick. Bonds are judged by distance, up to 1.25 times the covalent radii's sum, but none is counted between a compound's cations, and only one for an H on a non-metal. Bader's charges scatter by about 0.1 e between like atoms.", "kicked_mass_Da": 178.5, "depth_of_the_Hf_under_the_highest_atom_Å": 1.48, "bonds_to_the_rest_Å": {"Hf–O": [2.0, 2.04, 2.15, 2.18], "Hf–S": [2.45, 2.64]}, "in_the_way": "Going straight, a kicked Hf would pass 1.96 Å from S 107. They're 2.45 Å apart at rest, and their covalent radii sum to 2.80. That atom is carried off too.", "Bader_charges_e": {"the_kicked_Hf": 2.46, "mean_of_the_atoms_that_hold_it": {"O": -1.3, "S": -1.11}}, "the_slab's_gap_on_these_k_points_eV": 2.93}, "frozen_removal_energy": {"about": "The energy to take the kicked atoms far away with every atom frozen, theirs and the slab's, as single points on the r²SCAN structure. The slab and the free atoms are each neutral, and each the lowest that a few starting spins led to. The other methods start from r²SCAN's electronic states, and only rVV10 has long-range dispersion. Nothing relaxes, so it's more than a desorption energy.", "eV": {"r²SCAN": 21.43, "r²SCAN+rVV10": 21.75, "PBEsol": 21.45, "RPBE": 19.26, "HSE06": 21.54}, "the_methods": "agree that it costs energy", "spread_eV": 2.48, "spread_%_of_r²SCAN's": 11.6, "moments_in_r²SCAN_μB": {"free Hf": 2, "the slab that is left": 4.0}}, "trials_in_r²SCAN": [{"kick_eV": 16.3, "outcome": "the Hf turned back", "after_fs": 285, "steps_calculated": 100, "highest_rise_Å": 3.4, "drift_of_the_total_energy_%_of_the_kick": 2.9}, {"kick_eV": 18.03, "outcome": "the Hf turned back", "after_fs": 313, "steps_calculated": 113, "highest_rise_Å": 3.97, "drift_of_the_total_energy_%_of_the_kick": 2.3}, {"kick_eV": 18.96, "outcome": "the Hf turned back", "after_fs": 505, "steps_calculated": 180, "highest_rise_Å": 4.75, "gained_by_changes_of_spin_state_eV": 0.01, "drift_of_the_total_energy_%_of_the_kick": 3.1}, {"kick_eV": 19.94, "outcome": "HfOS leaves", "after_fs": 389, "steps_calculated": 147, "highest_rise_Å": 5.57, "kinetic_energy_along_the_normal_eV": 0.39, "binding_that_remains_eV": 0.16, "spare_eV": 0.01, "drift_of_the_total_energy_%_of_the_kick": 2.7}, {"kick_eV": 21.04, "outcome": "HfOS leaves", "after_fs": 282, "steps_calculated": 120, "highest_rise_Å": 5.41, "kinetic_energy_along_the_normal_eV": 1.31, "binding_that_remains_eV": 0.26, "spare_eV": 0.84, "drift_of_the_total_energy_%_of_the_kick": 2.0}, {"kick_eV": 27.17, "outcome": "HfOS leaves", "after_fs": 222, "steps_calculated": 128, "highest_rise_Å": 6.04, "kinetic_energy_along_the_normal_eV": 4.59, "binding_that_remains_eV": 0.29, "spare_eV": 4.13, "gained_by_changes_of_spin_state_eV": 0.02, "drift_of_the_total_energy_%_of_the_kick": 1.2}, {"kick_eV": 30.3, "outcome": "HfOS leaves", "after_fs": 189, "steps_calculated": 118, "highest_rise_Å": 5.83, "kinetic_energy_along_the_normal_eV": 5.17, "binding_that_remains_eV": 0.23, "spare_eV": 4.88, "gained_by_changes_of_spin_state_eV": 0.03, "drift_of_the_total_energy_%_of_the_kick": 0.3}], "the_slowest_flight_that_left": {"about": "In r²SCAN, after the kick of 19.94 eV. The rise, the kinetic energy and the pull are along the normal, for the centre of mass of the kicked atoms with any ligands that hung on them, less any that have broken away. Their moment is that within the PAW spheres, which hold only part of it.", "columns": ["fs", "rise_Å", "kinetic_energy_eV", "the_cell's_potential_energy_eV", "pull_back_eV_per_Å", "moment_μB"], "rows": [[12.9, 0.59, 17.64, 2.09, 6.4, 0.0], [23.57, 1.03, 14.79, 3.84, 5.82, 0.0], [37.62, 1.57, 12.14, 5.65, 4.46, 0.0], [50.43, 2.01, 10.11, 7.41, 4.88, 0.0], [67.62, 2.54, 7.26, 9.71, 5.84, 0.0], [88.62, 3.06, 4.38, 11.96, 4.6, 0.0], [113.26, 3.53, 2.67, 13.45, 3.64, 0.0], [153.49, 4.0, 0.52, 13.28, 1.36, 0.0], [228.89, 4.52, 0.66, 15.27, 0.67, 0.0], [299.17, 5.02, 0.71, 15.25, 0.13, 0.0], [380.17, 5.5, 0.59, 15.52, 0.69, 0.0]], "hardest_pull_eV_per_Å": 6.65, "at_a_rise_of_Å": 0.76, "as_HfOS_comes_clear": {"angle_from_the_normal_deg": 50, "kinetic_energy_of_its_sideways_motion_eV": 0.56, "kinetic_energy_of_its_rotation_and_vibration_eV": 0.55, "kinetic_energy_of_the_slab_eV": 3.16, "largest_move_of_an_atom_of_the_slab_Å": 0.93}}, "least_energy_of_a_particle_that_could_give_the_kick": {"about": "By the kinematics of one elastic head-on collision, from the r²SCAN threshold. They hold only for one direct hit from behind the atom, as by an electron that has crossed a thin foil, and aren't thresholds for a plasma's ions.", "an_ion_eV": {"He": 227.0, "Ne": 53.3, "Ar": 32.5, "Kr": 22.4, "Xe": 19.9}, "an_electron_keV": 859.0}, "tests_of_the_method": {"The frozen removal energy in r²SCAN on a shifted 2×2 mesh": {"eV": 21.45, "difference_eV": 0.02, "difference_%": 0.1}}, "structure": {"about": "In Å, with atoms counted from 0.", "cell": [[11.87, 0.0, 0.0], [-4.945, 11.033, 0.0], [0.0, 0.0, 23.4]], "symbols": ["O", "O", "O", "O", "O", "O", "O", "O", "O", "Hf", "Hf", "Hf", "O", "O", "O", "Hf", "Hf", "Hf", "Hf", "Hf", "Hf", "O", "O", "O", "Hf", "Hf", "Hf", "O", "O", "O", "O", "O", "O", "O", "O", "O", "O", "O", "O", "O", "O", "O", "O", "O", "O", "Hf", "Hf", "Hf", "O", "O", "O", "Hf", "Hf", "Hf", "Hf", "Hf", "Hf", "O", "O", "O", "Hf", "Hf", "Hf", "O", "O", "O", "O", "O", "O", "O", "O", "O", "O", "O", "O", "O", "O", "O", "O", "O", "O", "Hf", "Hf", "Hf", "O", "O", "O", "Hf", "Hf", "Hf", "Hf", "Hf", "Hf", "O", "O", "O", "Hf", "Hf", "Hf", "O", "O", "O", "O", "S", "O", "S", "S", "S"], "positions": [[-3.286, 10.529, 2.0], [2.319, 6.852, 2.0], [7.924, 3.174, 2.0], [4.985, 4.093, 2.448], [10.59, 0.416, 2.448], [-0.62, 7.771, 2.448], [4.385, 0.5, 2.553], [5.045, 7.855, 2.553], [-1.22, 4.177, 2.553], [-1.768, 9.662, 2.904], [3.837, 5.984, 2.904], [9.442, 2.306, 2.904], [2.559, 4.306, 2.949], [8.164, 0.628, 2.949], [-3.046, 7.983, 2.949], [3.79, 2.556, 3.16], [4.451, 9.911, 3.16], [-1.815, 6.234, 3.16], [0.645, 3.773, 3.445], [6.25, 0.095, 3.445], [6.91, 7.45, 3.445], [1.771, 1.988, 3.136], [2.431, 9.343, 3.136], [8.036, 5.665, 3.136], [0.579, 0.316, 3.425], [1.239, 7.671, 3.425], [6.844, 3.994, 3.425], [5.826, 2.098, 3.943], [6.486, 9.454, 3.943], [0.221, 5.776, 3.943], [0.09, 9.564, 4.154], [5.695, 5.886, 4.154], [-0.571, 2.208, 4.154], [-2.697, 10.416, 4.492], [2.908, 6.738, 4.492], [8.513, 3.06, 4.492], [3.734, 2.884, 5.123], [4.395, 10.246, 5.124], [-1.876, 6.554, 5.123], [1.026, 3.84, 5.498], [6.631, 0.16, 5.495], [7.291, 7.523, 5.491], [0.232, 0.278, 5.74], [0.889, 7.627, 5.734], [6.498, 3.95, 5.733], [5.485, 2.023, 6.02], [6.139, 9.38, 6.021], [-0.119, 5.705, 6.023], [4.216, 0.429, 6.217], [4.876, 7.784, 6.207], [-1.377, 4.101, 6.254], [0.37, 9.594, 6.27], [5.978, 5.92, 6.268], [-0.286, 2.246, 6.299], [-2.67, 10.88, 6.49], [2.937, 7.203, 6.499], [8.541, 3.526, 6.497], [-1.577, 9.033, 6.539], [4.043, 5.346, 6.545], [9.65, 1.67, 6.564], [2.782, 3.77, 6.728], [8.379, 0.082, 6.732], [-2.835, 7.446, 6.724], [1.764, 1.838, 7.081], [2.426, 9.184, 7.076], [8.033, 5.513, 7.07], [1.609, 5.596, 7.243], [7.217, 1.916, 7.237], [-4.005, 9.274, 7.248], [4.52, 2.878, 7.615], [5.165, 10.225, 7.622], [-1.096, 6.595, 7.599], [0.364, 10.037, 8.289], [5.981, 6.397, 8.281], [-0.266, 2.669, 8.372], [-2.374, 10.857, 8.626], [3.239, 7.141, 8.623], [8.846, 3.49, 8.623], [2.503, 3.743, 8.809], [8.079, 0.063, 8.812], [-3.128, 7.431, 8.816], [1.44, 1.746, 9.307], [2.042, 9.14, 9.335], [7.636, 5.486, 9.327], [0.183, 0.145, 9.559], [0.856, 7.486, 9.636], [6.455, 3.828, 9.576], [1.927, 5.699, 9.345], [7.535, 2.034, 9.332], [-3.688, 9.395, 9.337], [4.458, 3.178, 9.598], [5.097, 10.534, 9.603], [-1.163, 6.864, 9.58], [5.678, 1.508, 9.83], [6.321, 8.872, 9.853], [0.015, 5.183, 9.664], [-0.498, 10.889, 9.876], [5.085, 7.219, 9.869], [-1.232, 3.581, 9.867], [3.288, 1.651, 10.242], [3.904, 9.02, 10.257], [-2.367, 5.367, 10.265], [6.652, 6.371, 10.726], [-1.863, 8.981, 11.016], [1.063, 10.046, 10.731], [9.313, 1.602, 11.014], [3.757, 5.293, 11.022], [0.549, 2.763, 11.344]], "held_atoms": [0, 1, 2, 3, 4, 5, 6, 7, 8, 9, 10, 11, 12, 13, 14, 15, 16, 17, 18, 19, 20, 21, 22, 23, 24, 25, 26, 27, 28, 29, 30, 31, 32, 33, 34, 35], "kicked_atoms": [98], "direction_of_the_kick": [0, 0, 1], "moves_of_over_0.2_Å_by_the_end_of_the_trial_at_19.94_eV": {"O 49": [0.07, -0.04, 0.18], "O 50": [0.12, -0.01, 0.24], "O 64": [0.05, 0.11, 0.16], "O 71": [-0.08, 0.1, -0.21], "O 72": [0.0, 0.23, 0.08], "O 73": [0.06, -0.33, 0.03], "O 74": [-0.15, -0.92, 0.02], "O 77": [-0.21, 0.12, 0.08], "O 78": [-0.34, -0.13, 0.06], "O 79": [0.23, 0.22, 0.07], "O 80": [-0.01, -0.24, 0.09], "Hf 81": [0.02, -0.19, -0.1], "Hf 82": [0.26, 0.15, 0.0], "O 84": [0.23, -0.23, 0.53], "O 85": [0.0, 0.14, -0.48], "O 86": [-0.08, 0.02, 0.38], "Hf 87": [-0.24, -0.05, -0.02], "Hf 88": [0.09, 0.13, 0.3], "Hf 91": [0.22, 0.05, -0.05], "Hf 92": [0.11, 0.21, -0.33], "O 94": [0.02, -0.14, -0.45], "O 95": [-0.28, 0.29, 0.22], "Hf 96": [0.09, -0.06, 0.19], "Hf 98": [-1.49, 0.75, 5.57], "O 100": [0.22, 0.03, -0.08], "O 101": [-1.29, -2.57, 5.29], "S 105": [-0.08, 0.36, 0.56], "S 107": [-2.27, 1.76, 5.91]}}, "run_times": ["r²SCAN relaxation in VASP (108 atoms): 609 s on 32 vCPUs (AMD EPYC).", "single point in VASP (r²SCAN), 8 runs (105 to 108 atoms): 74 to 1,904 s each on 32 vCPUs (AMD EPYC, Intel Xeon).", "single points of a free atom or molecule in VASP, in several spin states (r²SCAN), 5 runs (1 to 3 atoms): 107 to 712 s each on 16 vCPUs (AMD EPYC, Intel Xeon).", "a leg of a r²SCAN trajectory in VASP, 23 runs (108 atoms): 266 to 5,571 s each on 32 vCPUs (AMD EPYC, Intel Xeon).", "single points in VASP (r²SCAN, r²SCAN+rVV10, PBEsol, RPBE), 2 runs (107 to 108 atoms): 195 to 488 s each on 32 vCPUs (AMD EPYC, Intel Xeon).", "single points of a free atom or molecule in VASP, in several spin states (r²SCAN, r²SCAN+rVV10, PBEsol, RPBE) (1 atoms): 642 s on 16 vCPUs (AMD EPYC).", "r²SCAN single point in VASP, with Bader's charges by critic2 (108 atoms): 177 s on 32 vCPUs (AMD EPYC).", "single points in VASP (r²SCAN, HSE06), 2 runs (107 to 108 atoms): 1,151 to 2,425 s each on 32 vCPUs (AMD EPYC, Intel Xeon).", "single points of a free atom or molecule in VASP, in several spin states (r²SCAN, HSE06) (1 atoms): 798 s on 16 vCPUs (Intel Xeon)."]}